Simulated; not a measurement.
{"formula": "Ta4NbMo", "space_group": "C2/m", "property": "optical response and colour of a metal", "method": {"name": "r²SCAN", "program": "dft", "known_error": "In our tests on 21 metals, its reflectance near 633 nm missed the measured one by 4 percentage points in the median, but by 19 to 28 in copper, TiN and AuAl₂, and in an earlier test by 38 in VN."}, "notes": ["The spectrum is that of independent particles, without local fields or spin–orbit coupling. The free electrons' damping isn't calculated, but taken as 0.1 eV. The transitions between bands are smeared by 0.1 eV, and their lifetimes, which would smooth peaks and dips, are left out.", "A reflectance is a flat surface's at normal incidence, and the colour is that of its mirror reflection in daylight. They and ε are means over polarisations. The film is free-standing and has that mean ε, and the sunlight is AM1.5G. The sphere is far smaller than the wavelength, and a value for a range is a mean over photon energy. The dip is the lowest clear local minimum from 390 to 750 nm, and its place is only rough.", "The lowest plasmon is taken as the first energy at which ε₁ rises through zero with an ε₂ under 2, or under 5 if that zero is sharp. The strongest peak of energy loss can lie far higher. Over 8 eV ε₁ often grazes zero, so the plasmon can be many eV wide, and another zero could have counted. Its energy hasn't been tested against measurement."], "structure": {"cell": {"a": 10.4, "b": 3.252, "c": 6.565, "beta": 108.42}, "sites": [["Ta", "4i", 0.3367, 0, 0.1739], ["Ta", "4i", 0.34, 0, 0.6639], ["Nb", "2a", 0, 0, 0], ["Mo", "2c", 0, 0, 0.5]], "relaxed_in": "r²SCAN", "starting_structure": "a calculated one from the Alexandria database"}, "values": {"unscreened_plasma_energy_of_free_electrons_eV": 6.95, "least_unscreened_plasma_energy_over_polarisations_eV": 5.54, "polarisation_of_plasmon_and_onset": "in the direction in which the crystal conducts best", "lowest_plasmon_eV": 14.17, "interband_onset_eV": null, "reflectance_percent": {"450 nm": 50, "550 nm": 48, "633 nm": 51, "650 nm": 52}, "permittivity_at_633_nm": {"ε1": -0.89, "ε2": 16}, "dip_in_reflectance": {"wavelength_nm": 520, "reflectance_percent": 48}, "interband_ε2": {"0.5 eV": 69, "0.75 eV": 48, "1 eV": 25, "1.25 eV": 15, "1.5 eV": 13, "2 eV": 15, "3 eV": 19, "5 eV": 17}, "plasmonic_quality_−ε1/ε2_at_633_nm": 0.06, "colour_CIELAB": {"L*": 75, "a*": 2, "b*": -1, "C*": 3}, "sunlight_absorbed_by_an_opaque_piece_percent": 34, "daylight_through_a_10_nm_film_percent": 27, "width_of_hyperbolic_range_eV": 0.0, "absorption_of_a_small_sphere_in_water_um2_per_um3": {"400 to 700 nm": 13, "700 to 1350 nm": 5.2}, "mean_interband_ε2_from_800_to_2500_nm": 30}, "ground_state": {"method": "r²SCAN", "program": "dft", "energy_above_hull_meV_per_atom": 13, "magnetic_order": "none"}, "notes_on_the_results": {"notes": ["The free electrons' plasma energy is 6.95 eV (7.7 along b, 7.4 along c and 5.5 perpendicular to the bc plane). The plasmon is given for light polarised in the direction in which the crystal conducts best. That polarisation's ε₁ first rises through zero at 2.03 eV, but with an ε₂ of 16 that is too damped to count as a plasmon. The lowest zero that is sharp, or has little loss, is the plasmon at 14.17 eV.", "Up to 8 eV, the mean ε₂ of the transitions between bands has local peaks of 20 at 3.0 eV and 19 at 5.4 eV. For light polarised in the direction in which the crystal conducts best, the ε₂ of the transitions between bands is already over 1 at 0.3 eV, the lowest energy that is looked at, so no onset is given. A clear window, in which it stays under 1 just above the plasmon, is looked for only where the plasmon lies under 5 eV.", "At 633 nm, by axis, ε is −2.1 + 15i perpendicular to the bc plane, −0.91 + 15i along b and 0.37 + 16i along c. Depending on the polarisation, the reflectance runs from 50 to 52%, a contrast of 2 points.", "The absorption of a small sphere of it in water has no strong, clear peak between 0.5 and 5 eV, but rises to 30 μm² per μm³ by 5 eV. The sphere's plasmon needs ε₁ near −3.5 and a small ε₂.", "From 3.24 eV to 3.85 eV, ε₁ is negative for one polarisation and positive for another, and that is the widest of several such stretches. But to count as hyperbolic it has to be larger in size than ε₂ in both, and no such range is 0.05 eV wide. Within that stretch it comes nearest at 3.76 eV, where ε is −0.42 + 15i perpendicular to the ab plane and 0.38 + 16i along a."]}, "run_times": {"this_property": ["r²SCAN single point with independent-particle optics (6 atoms, 600 k-points, 104 bands, k·p interpolation between the k-points): 2.3 min on 4 vCPUs (AMD EPYC)."]}}